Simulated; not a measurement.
{"material": "amorphous TiO₂", "defect": "Lu in place of Ti", "method": "These results are calculated by density functional theory, in the hybrid HSE06 unless a key names another functional. The film is modelled by 6 periodic cells, with no surface, which were chosen from 8 for a low energy and a wide gap. First the learned potential PET-MAD-S 1.6 quenched them from the melt at about 50 K/ps, with springs to keep hot anions from pairing. r²SCAN then aged each by keeping whichever of over 100 local disturbances lowered it, and r²SCAN+rVV10 relaxed it to zero stress. Plain r²SCAN then relaxed its atoms once more. Each site is a random Ti atom of a cell. The film only relaxes about the defect, and isn't melted or annealed with it, so an impurity that was there during growth may be bonded otherwise. Our plane-wave PAW DFT code relaxed each charge at fixed volume and spin, first in r²SCAN (500 eV) from distorted starts and from the neighbouring charges' structures, and then in HSE06 (450 eV) from the best of those, at Γ. Spin–orbit coupling and zero-point motion are left out. Charged cells have Kumagai and Oba's correction, and vertical levels that of Gake et al., both in our own code, with the film's dielectric constants from perturbation theory in r²SCAN, at Γ in one to three of its cells.", "known_error": "In our tests, mostly on vacancies, H and main-group guests in oxides and nitrides, a site's thermodynamic level in HSE06 moved by 0.05 eV in VASP at the same structures (root mean square), by 0.2 in a cell four times as large, and by 0.2 with 60% more starts, which moved a mean of six sites by 0.1. Most hardly moved, and a few by 1 eV or more. Those starts moved HSE06's vertical levels by 0.4 eV, and formation energies in both HSE06 and r²SCAN by 0.2, apart from two sites in Si₃N₄. Where we compared them, HSE06's gaps of such cells lay from about 1.5 eV under measured ones (SiO₂ and AlN) to about 1 over (Nb₂O₅), so whether a level near an edge is in a real film's gap isn't settled.", "check_against_measurements": "In HSE06, eleven vertical levels in amorphous oxides were 0.9 eV from measured absorption, photoemission and detrapping energies (root mean square), which misses our bar of 0.6, though an absorption also has the attraction that these leave out. The error in a change was 1.2 eV, against 2.1 for predicting none. HSE06's thermodynamic levels in two silicate glasses failed against redox potentials in melts: under 80% of pairs were in order, and changes were worse than predicting none. A melt compensates each charge and these cells don't, and the errors follow the defect's charge, by about 1 eV for each unit.", "definitions": "A level is the Fermi level at which two relaxed charges are equal in energy, whatever barrier lies between them. A vertical level keeps the atoms of its first charge, and has no attraction between electron and hole. Each method's edges are its own highest filled and lowest empty levels of the same cell with nothing added. They can be tail states, and they and the film's own traps can lie on the miscoordinated atoms that a fast quench leaves. U is the level at which a charge gains an electron less that at which it loses one. It is given only at sites where every carrier is on or beside the defect, and the spin on the Lu changes in both steps with no bond between anions made or broken, so its mean needn't be the difference of the mean levels. A carrier counts as spread if under about half of it lies in a sphere of 15 atoms' volume. So small a cell can't hold a shallow, hydrogen-like state. A state with no unpaired electron is spin-restricted. Each method has its own state of each charge, which is the lowest that it found, except that one with a spread carrier has to be 0.7 eV lower to count, and one with a carrier trapped elsewhere 0.5 eV. Charges that weren't tried can be lower, as the film itself can trap further carriers. A bond is any contact within 0.45 Å of the covalent radii's sum that no third atom bridges at over 80°. Formation energies have the Fermi level at the method's own valence edge, and exchange atoms with hcp Lu and ω-Ti. They leave out what the glass itself gained, where undoing the defect shows a gain. If the Lu held all the change, its formal valence would be the charge plus 4. An atom's spin or share is that in its Voronoi cell.", "charges_tried": ["0", "−1"], "site": "3 of 6", "place_angstrom": [3.83, 9.94, 8.34], "bonds_of_the_Ti_that_was_there_in_r2scan": "O at 1.86, O at 1.87, O at 1.92, O at 1.93, O at 1.99 Å", "the_host_cells_atoms_by_number_of_bonds_in_r2scan": {"O": {"2": 15, "3": 51, "4": 6}, "Ti": {"5": 11, "6": 23, "7": 2}}, "structure_before_relaxing_made_from_the_r2scan_host": {"lattice_angstrom": [[10.487, 0.106, 0.014], [0.114, 10.981, 0.241], [0.017, 0.239, 10.713]], "positions_angstrom": {"O1": [6.76, 10.45, 10.22], "O2": [5.53, 4.83, 2.28], "O3": [4.77, 5.55, 10.15], "O4": [4.25, 8.07, 8.54], "O5": [6.57, 1.28, 1.33], "O6": [2.35, 3.66, 6.35], "O7": [2.44, 10.53, 4.53], "O8": [7.01, 5.62, 9.1], "O9": [0.89, 9.74, 0.11], "O10": [2.96, 9.18, 2.09], "O11": [5.14, 6.14, 7.32], "O12": [2.54, 11.28, 7.85], "O13": [1.26, 11.02, 2.43], "O14": [10.51, 5.24, 1.99], "O15": [5.25, 8.4, 5.93], "O16": [8.03, 5.24, 6.68], "O17": [10.33, 3.77, 10.89], "O18": [1.51, 1.32, -0.18], "O19": [10.34, 4.93, 7.31], "O20": [3.52, 6.74, 1.22], "O21": [10.3, 7.32, 6.8], "O22": [0.78, 2.41, 7.95], "O23": [7.03, 9.34, 4.1], "O24": [3.74, 6.77, 4.85], "O25": [6.07, 3.58, 7.82], "O26": [4.7, 3.18, 0.64], "O27": [0.74, 2.7, 3.22], "O28": [9.84, 6.08, 9.46], "O29": [2.83, 9.12, 6.83], "O30": [0.33, 7.08, 0.6], "O31": [8.21, 10.33, 1.95], "O32": [8.21, 3.77, 2.57], "O33": [4.35, 1.87, 6.59], "O34": [9.52, 1.55, 1.7], "O35": [2.28, 6.34, 6.64], "O36": [9.49, 0.78, 10.05], "O37": [1.32, 7.17, 3.48], "O38": [3.7, 0.89, 0.93], "O39": [1.83, 5.41, 9.43], "O40": [3.73, 10.24, 10.18], "O41": [3.15, 4.97, 3.31], "O42": [10.23, 10.97, 6.58], "O43": [1.46, 1.49, 5.5], "O44": [0.58, 9.13, 5.17], "O45": [6.75, 1.93, 5.93], "O46": [3.51, 2.12, 3.72], "O47": [2.32, 4.02, 0.86], "O48": [6.95, 8.31, 8.52], "O49": [8.75, 9.08, 10.48], "O50": [0.47, 4.95, 4.96], "O51": [6.54, 6.06, 4.81], "O52": [5.69, 9.83, 1.75], "O53": [7.14, 3.56, 0.11], "O54": [5.52, 7.39, 3.0], "O55": [8.14, 7.61, 2.1], "O56": [1.34, 7.93, 8.83], "O57": [5.59, 1.83, 9.49], "O58": [9.43, 2.62, 5.8], "O59": [5.1, 4.12, 5.14], "O60": [5.49, 11.17, 4.68], "O61": [5.88, 7.73, 0.26], "O62": [5.42, 10.62, 7.65], "O63": [3.34, 3.02, 9.01], "O64": [6.24, 2.22, 3.41], "O65": [7.73, 0.83, 7.91], "O66": [9.6, 9.26, 8.29], "O67": [8.37, 7.79, 5.57], "O68": [8.86, 3.25, 8.81], "O69": [8.22, 0.63, 4.18], "O70": [10.38, 9.05, 2.5], "O71": [9.11, 6.4, 3.88], "O72": [7.87, 10.01, 6.6], "Ti73": [10.1, 7.09, 2.41], "Ti74": [6.88, 0.27, 3.06], "Ti75": [0.61, 5.41, 10.81], "Ti76": [2.98, 2.71, 10.76], "Ti77": [8.49, 1.1, 5.98], "Ti78": [5.48, 0.38, 0.22], "Ti79": [4.95, 5.67, 3.89], "Ti80": [7.42, 7.51, 3.91], "Ti81": [9.43, 6.11, 5.74], "Ti82": [3.8, 7.49, 6.71], "Ti83": [4.58, 8.16, 1.65], "Ti84": [1.9, 1.37, 3.67], "Ti85": [1.07, 6.27, 8.04], "Ti86": [7.85, 9.9, 8.75], "Ti87": [0.51, 3.39, 6.18], "Ti88": [2.47, 10.56, 0.81], "Ti89": [1.44, 9.22, 3.44], "Ti90": [6.04, 1.59, 7.64], "Ti91": [1.59, 10.61, 6.23], "Ti92": [5.01, 2.14, 4.78], "Ti93": [0.11, 8.61, 9.93], "Ti94": [6.15, 4.94, 6.49], "Ti95": [5.8, 7.1, 9.22], "Ti96": [2.7, 2.28, 7.46], "Ti97": [3.92, 4.97, 1.14], "Ti98": [9.79, -0.08, 1.13], "Ti99": [6.17, 9.84, 5.77], "Ti100": [9.58, 9.05, 6.4], "Ti101": [9.91, 3.35, 2.09], "Ti102": [5.78, 3.96, 9.72], "Ti103": [6.61, 3.27, 1.87], "Ti104": [2.11, 5.84, 4.5], "Ti105": [8.69, 4.97, 8.52], "Ti106": [7.34, 8.94, 0.95], "Ti107": [10.29, 2.3, 9.58], "Lu108": [3.83, 9.94, 8.34]}}, "gap_in_hse06_ev": 4.27, "gap_in_r2scan_ev": 3.01, "levels": [{"charges": "0/−1", "above_valence_edge_in_hse06_ev": 1.04, "below_conduction_edge_in_hse06_ev": 3.23, "above_valence_edge_in_r2scan_ev": 0.29, "notes_on_hse06": ["Here the spin changes on the atoms beside the Lu, and hardly on the Lu itself."]}], "vertical_levels": [{"from_charge": "0", "to_charge": "−1", "above_valence_edge_in_hse06_ev": 2.69, "below_conduction_edge_in_hse06_ev": 1.58}], "states_in_hse06": [{"charge": "0", "unpaired_electrons": 1, "carriers": "on or beside the defect", "lowest_of_the_charges_tried_at_fermi_levels": "below 1.04 eV", "formation_energy_in_r2scan_ev": 1.14, "bonds_of_the_added_Lu": "O at 2.14, O at 2.15, O at 2.16, O at 2.17, O at 2.28, O at 2.49 Å", "atoms_with_most_spin": [{"atom": "O29", "spin": 0.84, "from_the_added_atom_angstrom": 2.3, "bonds": "Ti at 2.09, Ti at 2.22, Lu at 2.28 Å"}], "other_minima": [{"uncorrected_energy_over_this_in_hse06_ev": 0.05, "unpaired_electrons": 1, "carriers": "some trapped elsewhere in the film"}, {"uncorrected_energy_over_this_in_hse06_ev": 0.22, "unpaired_electrons": 1, "carriers": "some trapped elsewhere in the film"}], "unpaired_electrons_tried_in_either_method": [1], "starts": {"HSE06": 3, "r²SCAN": 13}, "largest_force_ev_per_angstrom": 0.027, "relaxed_positions_of_atoms_that_moved_over_0.15_angstrom": {"O4": [4.16, 7.67, 8.62], "O6": [2.35, 3.52, 6.3], "O11": [5.28, 6.06, 7.15], "O12": [2.49, 11.27, 7.65], "O15": [4.78, 8.74, 6.24], "O23": [6.91, 9.25, 4.18], "O27": [0.85, 2.71, 3.02], "O29": [2.56, 8.86, 6.78], "O35": [2.28, 6.18, 6.71], "O40": [3.83, 10.18, 10.44], "O43": [1.26, 1.48, 5.32], "O44": [0.43, 9.22, 5.1], "O48": [6.79, 8.36, 8.5], "O62": [5.77, 10.72, 7.68], "O66": [9.46, 9.2, 8.27], "Ti82": [3.82, 7.2, 6.8], "Ti86": [7.71, 9.93, 8.66], "Ti91": [1.46, 10.68, 6.16], "Ti94": [6.23, 4.79, 6.41], "Lu108": [3.94, 9.81, 8.33]}}, {"charge": "−1", "unpaired_electrons": 0, "lowest_of_the_charges_tried_at_fermi_levels": "above 1.04 eV", "formation_energy_in_r2scan_ev": 1.42, "correction_included_in_hse06_ev": -0.14, "bonds_of_the_added_Lu": "O at 2.12, O at 2.15, O at 2.16, O at 2.22, O at 2.24, O at 2.30 Å", "unpaired_electrons_tried_in_either_method": [0], "starts": {"HSE06": 2, "r²SCAN": 9}, "largest_force_ev_per_angstrom": 0.031, "relaxed_positions_of_atoms_that_moved_over_0.15_angstrom": {"O4": [4.19, 7.86, 8.55], "O9": [1.27, 9.64, -0.23], "O12": [2.41, 11.27, 7.73], "O27": [0.79, 2.72, 3.07], "O29": [2.68, 8.99, 6.69], "O34": [9.4, 1.6, 1.79], "O36": [9.63, 0.74, 10.16], "O38": [3.65, 0.99, 1.07], "O40": [3.95, 10.24, 10.57], "O62": [5.82, 10.65, 7.66], "O65": [7.89, 0.87, 7.9], "Ti86": [7.74, 9.92, 8.65], "Ti88": [2.51, 10.65, 0.94], "Ti98": [9.71, 0.01, 1.24], "Ti99": [6.14, 9.92, 5.9], "Lu108": [2.87, 9.49, 8.86]}}]}